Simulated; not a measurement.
{"formula": "Dy3GaS6", "space_group": "Cmc2_1", "property": "orbital make-up of the electronic states", "method": {"name": "r²SCAN, with Löwdin's projections of the states", "program": "our DFT code", "known_error": "In our tests on 61 crystals, our DFT code and VASP agreed within 0.05 eV on a centre and 1 point on a share nine times in ten, but another choice of orbitals often changes a share by 10 to 60% of itself, and typically moves a centre by 0.1 eV, or by 0.3 for an early metal's d and 0.7 for a metal's p."}, "notes": ["Our DFT code projects the states on free atoms' orbitals, made orthogonal by Löwdin's method, and our own script averages over energy, so counts and shares are approximate.", "A shell's centre is the mean energy of the middle 80% of its filled states, over all its element's atoms, and its marks are the means around their 10% and 90% points. Its count includes its share of the bonds, so a formally empty shell has one too.", "Energies are from the valence-band top, and states are counted down to −17 eV. A shell may have gaps between its marks, so its centre is a mean and needn't be a level. Weight in a distant band can pull a mark far out, and the centre too.", "The shares of the highest filled and the lowest empty state are means over any states that are degenerate with them. Those within 0.3 eV can differ, since a flatter band nearby can outweigh that state.", "The rest of the states lies in shells that aren't named, such as most elements' outer s, or in no orbital, as between the atoms. Most metals' empty p shells aren't projected on, so their neighbours' counts and shares take in part of that weight.", "The d shell of Dy is wide enough to take in part of the neighbours' states, so its weight in the filled states can be too high.", "The remaining notes are on the crystal's structure and ground state.", "Dy is calculated as trivalent, with its 4f electrons held in the core, so their moment and levels are left out. Its PAW file is pslibrary's, regenerated with an added f projector that was set by agreement with VASP.", "The gap in r²SCAN is usually too narrow, but the 4f levels that are left out, above all Pr's and Tb's, can really lie inside a wide gap, and make the real one narrower still."], "structure": {"cell": {"a": 10.668, "b": 13.246, "c": 6.44}, "sites": [["Dy", "4a", 0, 0.0981, 0], ["Dy", "8b", 0.1847, 0.4005, 0.0896], ["Ga", "4a", 0, 0.2992, 0.626], ["S", "4a", 0, 0.2825, 0.2764], ["S", "4a", 0, 0.4593, 0.7704], ["S", "8b", 0.1626, 0.0303, 0.2937], ["S", "8b", 0.1653, 0.2331, 0.8041]], "relaxed_in": "r²SCAN", "starting_structure": "a calculated one from the Materials Project"}, "values": {"filled_shells": {"Dy 5d": {"electrons_per_atom": 1.8, "centre_eV": null, "lower_mark_eV": null, "upper_mark_eV": -0.9}, "Ga 4s": {"electrons_per_atom": 0.9, "centre_eV": -7.62, "lower_mark_eV": -13.0, "upper_mark_eV": -4.6}, "Ga 4p": {"electrons_per_atom": 1.7, "centre_eV": null, "lower_mark_eV": null, "upper_mark_eV": -1.8}, "S 3p": {"electrons_per_atom": 4.7, "centre_eV": -2.04, "lower_mark_eV": -4.0, "upper_mark_eV": -0.6}}, "shares_within_0.3_eV_of_the_valence_band_top_percent": {"S 3p": 90, "Dy 5d": 8, "the rest": 2}, "shares_within_0.3_eV_of_the_conduction_band_bottom_percent": {"Dy 5d": 66, "S 3p": 10, "Ga 4s": 10, "Ga 4p": 3, "the rest": 10}, "shares_of_the_highest_filled_state_percent": {"S 3p": 95, "Dy 5d": 3, "the rest": 2}, "shares_of_the_lowest_empty_state_percent": {"Dy 5d": 76, "S 3p": 6, "Ga 4s": 6, "Ga 4p": 3, "the rest": 9}}, "ground_state": {"method": "r²SCAN", "program": "our DFT code", "energy_above_hull_meV_per_atom": 0, "magnetic_order_without_4f_moments": "none"}, "notes_on_the_results": {"notes": ["Part of Dy 5d lies far down, among the s bands, which pull its lower mark down to −11.6 eV, and can pull its centre too, which comes out at −3.35 eV, so neither is given as a value.", "Part of Ga 4p lies far down, among the s bands, which pull its lower mark down to −12.1 eV, and can pull its centre too, which comes out at −6.11 eV, so neither is given as a value."]}, "run_times": {"this_property": ["Our DFT code, r²SCAN single point with density of states (20 atoms, 36 k-points, 441-point k-mesh for the density of states): 59 s on 16 vCPUs (AMD EPYC)."]}}